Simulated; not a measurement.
{"series": "Pd in conducting borides, oxides and phosphides, on a metal's site", "what_changes": "the host", "about": "These values are gathered from the members' own records, and the series may have further members that aren't given here. A pair of members is compared in the methods that have both. The methods disagree on it if two put it in opposite orders, each by more than any stated margin, and it's otherwise too close to tell if one is within that margin. Signs are counted likewise. A percentage is null where the mean size is within the margin. Agreement between methods doesn't show that they're right.", "quantities": [{"quantity": "the solution energy from the guest's element, with the replaced atom going to its own pure element, in eV", "methods_and_checks": [{"for": ["ZrB₂ (Zr site)", "NbB₂ (Nb site)", "MoP (Mo site)", "HfB₂ (Hf site)", "TaB₂ (Ta site)", "IrO₂ (Ir site)"], "about": "Calculated in the DFT code at 0 K, at r²SCAN's structures, which began from a learned potential's search. The other methods are single points. These solution energies haven't been checked against measurements."}, {"for": ["RuO₂ (Ru site)"], "about": "The other methods are single points. These solution energies haven't been checked against measurements."}], "members": [{"member": "ZrB₂ (Zr site)", "note": "Its own record lists a doubt.", "r²SCAN": 5.08, "PBEsol": 5.09, "RPBE": 4.8, "optB86b-vdW": 5.01}, {"member": "NbB₂ (Nb site)", "note": "Its own record lists a doubt.", "r²SCAN": 2.95, "PBEsol": 3.04, "RPBE": 2.86, "optB86b-vdW": 2.92}, {"member": "MoP (Mo site)", "r²SCAN": 1.77, "PBEsol": 1.73, "RPBE": 1.65, "optB86b-vdW": 1.69}, {"member": "RuO₂ (Ru site)"}, {"member": "HfB₂ (Hf site)", "note": "Its own record lists a doubt.", "r²SCAN": 5.12, "PBEsol": 5.1, "RPBE": 4.73, "optB86b-vdW": 4.99}, {"member": "TaB₂ (Ta site)", "note": "Its own record lists a doubt.", "r²SCAN": 2.36, "PBEsol": 2.5, "RPBE": 2.23, "optB86b-vdW": 2.35}, {"member": "IrO₂ (Ir site)", "r²SCAN": 1.48, "PBEsol": 1.31, "RPBE": 1.3, "optB86b-vdW": 1.35}]}, {"quantity": "the migration barrier of the guest and a vacancy as a pair, along the easiest direction, in eV", "methods_and_checks": [{"for": ["ZrB₂ (Zr site)", "NbB₂ (Nb site)", "MoP (Mo site)", "HfB₂ (Hf site)", "TaB₂ (Ta site)", "IrO₂ (Ir site)"], "about": "Calculated in the DFT code at 0 K, at r²SCAN's structures, which began from a learned potential's search. The other methods are single points. In compounds, activation energies were on average 51% off the measured ones, and 9 of 10 were too high. That misses our mark for the values."}, {"for": ["RuO₂ (Ru site)"], "about": "The other methods are single points. In compounds, activation energies were on average 51% off the measured ones, and 9 of 10 were too high. That misses our mark for the values."}], "members": [{"member": "ZrB₂ (Zr site)", "note": "Its own record lists a doubt.", "r²SCAN": 4.35, "PBEsol": 4.59, "RPBE": 4.31, "optB86b-vdW": 4.42}, {"member": "NbB₂ (Nb site)", "note": "A host atom's hop limits the path, and atoms can take wrong sites well under its top. Cycles with two host atoms on wrong sites weren't tried, so the barrier is an upper bound. Its own record lists a doubt.", "r²SCAN": 4.95, "PBEsol": 5.21, "RPBE": 4.83, "optB86b-vdW": 4.9}, {"member": "MoP (Mo site)", "note": "A host atom's hop limits the path, and atoms can take wrong sites well under its top. Cycles with two host atoms on wrong sites weren't tried, so the barrier is an upper bound. Its own record lists a doubt.", "r²SCAN": 3.88, "PBEsol": 4.06, "RPBE": 3.74, "optB86b-vdW": 3.89}, {"member": "RuO₂ (Ru site)"}, {"member": "HfB₂ (Hf site)", "note": "Its own record lists a doubt.", "r²SCAN": 4.73, "PBEsol": 4.92, "RPBE": 4.57, "optB86b-vdW": 4.71}, {"member": "TaB₂ (Ta site)", "note": "Its own record lists a doubt.", "r²SCAN": 5.11, "PBEsol": 5.29, "RPBE": 4.86, "optB86b-vdW": 4.95}, {"member": "IrO₂ (Ir site)", "note": "Its own record lists a doubt.", "r²SCAN": 4.57, "PBEsol": 4.44, "RPBE": 3.88, "optB86b-vdW": 4.31}]}, {"quantity": "the activation energy at a fixed concentration of vacancies, in eV", "methods_and_checks": [{"for": ["ZrB₂ (Zr site)", "NbB₂ (Nb site)", "MoP (Mo site)", "HfB₂ (Hf site)", "TaB₂ (Ta site)", "IrO₂ (Ir site)"], "about": "Calculated in the DFT code at 0 K, at r²SCAN's structures, which began from a learned potential's search. The other methods are single points. In compounds, activation energies were on average 51% off the measured ones, and 9 of 10 were too high. That misses our mark for the values."}, {"for": ["RuO₂ (Ru site)"], "about": "The other methods are single points. In compounds, activation energies were on average 51% off the measured ones, and 9 of 10 were too high. That misses our mark for the values."}], "members": [{"member": "ZrB₂ (Zr site)", "note": "Its own record lists a doubt.", "r²SCAN": 4.19, "PBEsol": 4.37, "RPBE": 4.1, "optB86b-vdW": 4.19}, {"member": "NbB₂ (Nb site)", "note": "A host atom's hop limits the path, and atoms can take wrong sites well under its top. Cycles with two host atoms on wrong sites weren't tried, so the barrier is an upper bound. Its own record lists a doubt.", "r²SCAN": 4.8, "PBEsol": 5.1, "RPBE": 4.7, "optB86b-vdW": 4.79}, {"member": "MoP (Mo site)", "note": "A host atom's hop limits the path, and atoms can take wrong sites well under its top. Cycles with two host atoms on wrong sites weren't tried, so the barrier is an upper bound. Its own record lists a doubt.", "r²SCAN": 3.65, "PBEsol": 3.87, "RPBE": 3.53, "optB86b-vdW": 3.7}, {"member": "RuO₂ (Ru site)"}, {"member": "HfB₂ (Hf site)", "note": "Its own record lists a doubt.", "r²SCAN": 4.63, "PBEsol": 4.78, "RPBE": 4.44, "optB86b-vdW": 4.56}, {"member": "TaB₂ (Ta site)", "note": "Its own record lists a doubt.", "r²SCAN": 4.99, "PBEsol": 5.21, "RPBE": 4.76, "optB86b-vdW": 4.86}, {"member": "IrO₂ (Ir site)", "note": "Its own record lists a doubt.", "r²SCAN": 4.5, "PBEsol": 4.37, "RPBE": 3.81, "optB86b-vdW": 4.24}]}, {"quantity": "the binding energy of the lowest pair of the guest and a vacancy, positive where they attract, in eV", "methods_and_checks": [{"for": ["ZrB₂ (Zr site)", "NbB₂ (Nb site)", "MoP (Mo site)", "HfB₂ (Hf site)", "TaB₂ (Ta site)", "IrO₂ (Ir site)"], "about": "Calculated in the DFT code at 0 K, at r²SCAN's structures, which began from a learned potential's search. The other methods are single points. In compounds, activation energies were on average 51% off the measured ones, and 9 of 10 were too high. That misses our mark for the values."}, {"for": ["RuO₂ (Ru site)"], "about": "The other methods are single points. In compounds, activation energies were on average 51% off the measured ones, and 9 of 10 were too high. That misses our mark for the values."}], "members": [{"member": "ZrB₂ (Zr site)", "note": "Its own record lists a doubt.", "r²SCAN": 0.16, "PBEsol": 0.22, "RPBE": 0.21, "optB86b-vdW": 0.23}, {"member": "NbB₂ (Nb site)", "note": "A host atom's hop limits the path, and atoms can take wrong sites well under its top. Cycles with two host atoms on wrong sites weren't tried, so the barrier is an upper bound. Its own record lists a doubt.", "r²SCAN": 0.15, "PBEsol": 0.1, "RPBE": 0.13, "optB86b-vdW": 0.11}, {"member": "MoP (Mo site)", "note": "A host atom's hop limits the path, and atoms can take wrong sites well under its top. Cycles with two host atoms on wrong sites weren't tried, so the barrier is an upper bound. Its own record lists a doubt.", "r²SCAN": 0.23, "PBEsol": 0.19, "RPBE": 0.21, "optB86b-vdW": 0.2}, {"member": "RuO₂ (Ru site)"}, {"member": "HfB₂ (Hf site)", "note": "Its own record lists a doubt.", "r²SCAN": 0.1, "PBEsol": 0.14, "RPBE": 0.13, "optB86b-vdW": 0.15}, {"member": "TaB₂ (Ta site)", "note": "Its own record lists a doubt.", "r²SCAN": 0.12, "PBEsol": 0.08, "RPBE": 0.1, "optB86b-vdW": 0.09}, {"member": "IrO₂ (Ir site)", "note": "Its own record lists a doubt.", "r²SCAN": 0.06, "PBEsol": 0.07, "RPBE": 0.07, "optB86b-vdW": 0.06}]}]}